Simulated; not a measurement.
{"step": "OH* → H* + O*", "face": "CoSi₂(111)", "about": "Part of a network of reactions for the thermal atomic layer deposition of CoSi2 on itself. The slab was cut from the crystal at rev-vdW-DF2's lattice (a = 5.349 Å), and is 10.7 Å thick, with its lowest 50% of atoms held and Si outermost. In rev-vdW-DF2 it had the lowest surface energy of 18 endings of 9 low-index faces that aren't polar, each in its smallest cell, at chemical potentials midway between those of the film's equilibria with its two neighbouring solids. In rev-vdW-DF2's tests of this slab with Cl, CO and an adatom, a finer k-mesh than the energies' moved an energy of adsorption by up to 0.02 eV (1.6%), a wider cell (where the site was the same) by 0.01 eV (1.2%), and more held layers by 0.09 eV (7.5%), where the percentages are of those energies' mean size.", "method": "Plane-wave PAW DFT in our DFT code. rev-vdW-DF2 made the structures and vibrations, from starts that learned potentials proposed, and r²SCAN+rVV10, optB88-vdW and RPBE are single points on those structures. optB88-vdW is close kin to rev-vdW-DF2, so their agreement shows little, and RPBE has no dispersion, so it binds large fragments too weakly. A star marks what is adsorbed. Each fragment is alone in its cell on a clean face, where a film that grows is crowded and rough. Energies are electronic, with no zero-point energy unless they say so. The slab is Co36Si72, with its lowest 54 atoms held, in a cell of 1.12 nm² by 25 Å, with a dipole correction. Its k-mesh is 2×2 shifted for structures and 3×3 shifted for energies, which are extrapolated from a Gaussian smearing of 0.2 eV. Each energy had a search for lower electronic states. rev-vdW-DF2's also tested for a magnet, and the other methods have spin only where it found one. Wavenumbers are with the slab held still, so by the reduced mass the stretch of a bond to one of its atoms is too low, by up to about half where that atom is much the lighter. Reactants and products are each at their lowest found, and apart, from runs that aren't among those timed here. Atoms count as bonded within 1.22 times the sum of their covalent radii plus 0.1 Å, and hollows of different stacking aren't told apart.", "search": "The learned potential PET-MAD began 18 scans and 40 guesses with the bonds half made, and refined the lowest, which it also tried at 24 other places. Another learned potential climbed from 32 copies of the lowest tops. DFT tried 2 of the lowest paths, and a lower one may exist. Moves between sites and conformers are taken to be faster than the step. One calculator jumped between all these structures, which is the likely cause of any warning on its trajectory's energy.", "known_errors": ["Against 15 barriers of small molecules on Ru, Rh, Ir and NiAl, derived from measurements (three are those of functionals that match molecular beams, one of them RPBE), the mean absolute error was 0.41 eV (46% of the mean size) in rev-vdW-DF2, 0.50 (55%) in r²SCAN+rVV10, 0.35 (39%) in optB88-vdW and 0.16 (18%) in RPBE. On average rev-vdW-DF2 put the 7 from the gas 0.56 eV (77%) too low, the 5 splittings on the surface 0.29 eV (31%) too low and the 3 recombinations 0.28 eV (22%) too high. In rev-vdW-DF2, 29 differences between them of over 0.2 eV (0.87 on average) were 58% off, and 86% had the right sign. So rev-vdW-DF2 missed our pass mark (0.2 eV and 25%, with differences under 50% off and 85% right in sign). RPBE met it. Trends between faces are barely tested. No measured case had a halogen, a precursor or a large ligand, or was on Mo or a silicide.", "A random 162 steps were searched again on PET-MAD alone, about three times as hard and from another seed. In rev-vdW-DF2 its top was over 0.1 eV lower (about 14% of a typical barrier) in 24, and that much higher in 11. Only 10 of the lower ones were converged saddles that lead to the products, and those were at most 0.5 eV lower.", "As a test of the program alone, VASP made r²SCAN+rVV10 single points on the same structures for 1099 steps of smaller fragments without spin. Its barriers differed from our DFT code's by a mean 0.004 eV (0.6% of their mean size), and by at most 0.03."], "outcome": "The top is a saddle that was converged on DFT's forces, with a negative curvature along its mode. DFT relaxations from its two sides gave the structures before and after it. Those could stop at 0.05 eV/Å, so either may be a shelf and no true minimum.", "top_above_the_reactants_eV": {"rev-vdW-DF2": 0.96, "r²SCAN+rVV10": 1.03, "optB88-vdW": 0.99, "RPBE": 1.05, "range": "0.09 eV, 9% of their mean size (0.07 eV without RPBE)"}, "reaction_energy_eV": {"rev-vdW-DF2": 0.22, "r²SCAN+rVV10": 0.19, "optB88-vdW": 0.21, "RPBE": 0.3, "range": "0.11 eV, 48% of their mean size (0.03 eV without RPBE)", "signs": "agree"}, "rates": {"about": "By transition-state theory, at kT/h over the highest in free energy of the top and the two sides, with no tunnelling, diffusion or count of equivalent paths. Where two fragments meet, a constant is per site, and is to be multiplied by both coverages. The adsorbate's atoms vibrate harmonically on a rigid slab, with imaginary modes and those under 50 cm⁻¹ raised to that, which understates the entropy of what is loosely bound.", "°C": [200, 300, 400], "forward": {"rev-vdW-DF2_zero_point_change_to_the_top_eV": -0.14, "rev-vdW-DF2_prefactor_over_the_top_at_300_°C_per_s": "9.0e+11", "log10_rate_constant_per_s": {"rev-vdW-DF2": [3.2, 4.7, 5.8], "r²SCAN+rVV10": [2.5, 4.2, 5.3], "optB88-vdW": [3.0, 4.5, 5.6], "RPBE": [2.3, 4.0, 5.2], "range": [0.9, 0.7, 0.6], "range_without_RPBE": [0.7, 0.5, 0.5]}}, "backward": {"rev-vdW-DF2_zero_point_change_to_the_top_eV": -0.06, "rev-vdW-DF2_prefactor_over_the_top_at_300_°C_per_s": "8.9e+12", "log10_rate_constant_per_s": {"rev-vdW-DF2": [5.6, 6.9, 7.9], "r²SCAN+rVV10": [4.6, 6.1, 7.2], "optB88-vdW": [5.3, 6.7, 7.7], "RPBE": [5.5, 6.9, 7.8], "range": [1.0, 0.8, 0.7], "range_without_RPBE": [1.0, 0.8, 0.7]}}}, "in_rev-vdW-DF2": {"apart": {"OH*": "O to 1 Si", "H*": "H to 1 Co and 1 Si", "O*": "O to 1 Co and 1 Si"}, "along_the_path": {"before": {"eV_against_the_top_on_the_structures_mesh": -0.95, "parting_O1–H2_Å": 0.98, "bonded": "O to 1 Co and 1 Si"}, "top": {"eV_against_the_top_on_the_structures_mesh": 0.0, "parting_O1–H2_Å": 1.42, "bonded": "O to 1 Co and 1 Si; H to 1 Co and 1 Si"}, "after": {"eV_against_the_top_on_the_structures_mesh": -0.38, "parting_O1–H2_Å": 2.2, "bonded": "O to 1 Co and 1 Si; H to 1 Co and 1 Si"}}, "at_the_top": {"bonds_to_the_slab_Å": {"O1–Si(s)": [1.65], "O1–Co(s)": [2.11], "H2–Co(s)": [1.68], "H2–Si(s)": [1.84]}, "bader_charge_e": -1.24, "bader_charges_e": {"O1": -1.28, "H2": 0.03}, "work_function_eV": {"clean": 5.15, "with_it": 5.28}, "d_band_centre_of_the_bonded_atoms_when_clean_eV": -1.26, "largest_move_of_a_slab_atom_Å": 0.22, "wavenumbers_cm-1": "1177i 205 317 636 697 1264", "structure_Å": "O1 0.00 0.00 1.26; H2 -0.64 1.23 0.96; Co(s) -0.98 0.54 -0.53; Si(s) 1.08 -0.60 0.17; Si(s) -0.96 2.81 0.05"}}, "run_times": ["a search for a fragment's poses with the learned potential PET-MAD (110 atoms): 128 s on 16 vCPUs (AMD EPYC).", "a search for a step's saddles with the learned potential PET-MAD (110 atoms): 601 s on 16 vCPUs (AMD EPYC).", "rev-vdW-DF2 search for a saddle and its ends in our DFT code, with the learned potential PET-MAD choosing the steps (110 atoms): 461 s on 16 vCPUs (AMD EPYC).", "rev-vdW-DF2 relaxation of a slab in our DFT code (108 atoms): 32 s on 16 vCPUs (AMD EPYC).", "rev-vdW-DF2 single point on a slab in our DFT code, with a search for lower electronic states, 3 runs (108 to 110 atoms): 21 to 331 s each on 16 vCPUs (AMD EPYC).", "r²SCAN+rVV10 single point on a slab in our DFT code, with a search for lower electronic states, 2 runs (108 to 110 atoms): 135 to 153 s each on 16 vCPUs (AMD EPYC).", "optB88-vdW single point on a slab in our DFT code, with a search for lower electronic states, 2 runs (108 to 110 atoms): 38 to 54 s each on 16 vCPUs (AMD EPYC).", "RPBE single point on a slab in our DFT code, with a search for lower electronic states, 2 runs (108 to 110 atoms): 31 to 42 s each on 16 vCPUs (AMD EPYC).", "searches for saddles and their ends with a learned potential, and not DFT (110 atoms): 17 s on one shared H100.", "rev-vdW-DF2 force constants of an adsorbate by finite differences in our DFT code (110 atoms): 225 s on 16 vCPUs (AMD EPYC)."]}